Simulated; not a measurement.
{"step": "C2H6* → C2H5* + H*", "face": "δ-Ni₂Si(100)", "about": "Part of a network of reactions for the thermal atomic layer deposition of Ni2Si on itself. The slab was cut from the crystal at rev-vdW-DF2's lattice (a = 5.016, b = 3.715, c = 7.040 Å), and is 6.9 Å thick, with its lowest 44% of atoms held and Ni outermost. In rev-vdW-DF2 it had the lowest surface energy, by only 1 to 3%, of 57 endings of 9 low-index faces that aren't polar, each in its smallest cell, at chemical potentials midway between those of the film's equilibria with its two neighbouring solids. In rev-vdW-DF2's tests of this slab with Cl, CO and an adatom, a finer k-mesh than the energies' moved an energy of adsorption by up to 0.007 eV (0.5%), a wider cell (where the site was the same) by 0.009 eV (0.7%), and more held layers by 0.07 eV (5.0%), where the percentages are of those energies' mean size. The film is taken to be this form of the crystal, though it may grow in another, or be amorphous.", "method": "Plane-wave PAW DFT in our DFT code. rev-vdW-DF2 made the structures and vibrations, from starts that learned potentials proposed, and r²SCAN+rVV10, optB88-vdW and RPBE are single points on those structures. optB88-vdW is close kin to rev-vdW-DF2, so their agreement shows little, and RPBE has no dispersion, so it binds large fragments too weakly. A star marks what is adsorbed. Each fragment is alone in its cell on a clean face, where a film that grows is crowded and rough. Energies are electronic, with no zero-point energy unless they say so. The slab is Ni48Si24, with its lowest 32 atoms held, in a cell of 1.05 nm² by 22.5 Å, with a dipole correction. Its k-mesh is 2×2 shifted for structures and 3×3 for energies, which are extrapolated from a Gaussian smearing of 0.2 eV. Each energy had a search for lower electronic states. rev-vdW-DF2's also tested for a magnet, and the other methods have spin only where it found one. Wavenumbers are with the slab held still, so by the reduced mass the stretch of a bond to one of its atoms is too low, by up to about half where that atom is much the lighter. Reactants and products are each at their lowest found, and apart, from runs that aren't among those timed here. Free molecules and solids were relaxed in rev-vdW-DF2 too, in cells and meshes of their own, and each method has one cutoff for them and the slab. Atoms count as bonded within 1.22 times the sum of their covalent radii plus 0.1 Å, and hollows of different stacking aren't told apart.", "search": "The learned potential PET-MAD began 18 scans and 40 guesses with the bonds half made, and refined the lowest, which it also tried at 24 other places. Another learned potential climbed from 32 copies of the lowest tops. DFT tried 4 of the lowest paths, and a lower one may exist. Moves between sites and conformers are taken to be faster than the step. One calculator jumped between all these structures, which is the likely cause of any warning on its trajectory's energy.", "known_errors": ["Against 15 barriers of small molecules on Ru, Rh, Ir and NiAl, derived from measurements (three are those of functionals that match molecular beams, one of them RPBE), the mean absolute error was 0.41 eV (46% of the mean size) in rev-vdW-DF2, 0.50 (55%) in r²SCAN+rVV10, 0.35 (39%) in optB88-vdW and 0.16 (18%) in RPBE. On average rev-vdW-DF2 put the 7 from the gas 0.56 eV (77%) too low, the 5 splittings on the surface 0.29 eV (31%) too low and the 3 recombinations 0.28 eV (22%) too high. In rev-vdW-DF2, 29 differences between them of over 0.2 eV (0.87 on average) were 58% off, and 86% had the right sign. So rev-vdW-DF2 missed our pass mark (0.2 eV and 25%, with differences under 50% off and 85% right in sign). RPBE met it. Trends between faces are barely tested. No measured case had a halogen, a precursor or a large ligand, or was on Mo or a silicide.", "A random 162 steps were searched again on PET-MAD alone, about three times as hard and from another seed. In rev-vdW-DF2 its top was over 0.1 eV lower (about 14% of a typical barrier) in 24, and that much higher in 11. Only 10 of the lower ones were converged saddles that lead to the products, and those were at most 0.5 eV lower.", "As a test of the program alone, VASP made r²SCAN+rVV10 single points on the same structures for 1099 steps of smaller fragments without spin. Its barriers differed from our DFT code's by a mean 0.004 eV (0.6% of their mean size), and by at most 0.03."], "outcome": "The top is a saddle that was converged on DFT's forces, with a negative curvature along its mode. DFT relaxations from its two sides gave the structures before and after it. Those could stop at 0.05 eV/Å, so either may be a shelf and no true minimum.", "top_above_the_reactants_eV": {"rev-vdW-DF2": 0.79, "r²SCAN+rVV10": 0.8, "optB88-vdW": 0.88, "RPBE": 0.94, "range": "0.15 eV, 18% of their mean size (0.09 eV without RPBE)"}, "top_above_the_free_molecule_eV": {"rev-vdW-DF2": 0.41, "r²SCAN+rVV10": 0.31, "optB88-vdW": 0.47, "RPBE": 1.02, "range": "0.71 eV, 129% of their mean size (0.16 eV without RPBE)", "signs": "agree"}, "reaction_energy_eV": {"rev-vdW-DF2": 0.28, "r²SCAN+rVV10": 0.23, "optB88-vdW": 0.36, "RPBE": 0.56, "range": "0.33 eV, 92% of their mean size (0.13 eV without RPBE)", "signs": "agree"}, "rates": {"about": "By transition-state theory, at kT/h over the highest in free energy of the top and the two sides, with no tunnelling, diffusion or count of equivalent paths. Where two fragments meet, a constant is per site, and is to be multiplied by both coverages. The adsorbate's atoms vibrate harmonically on a rigid slab, with imaginary modes and those under 50 cm⁻¹ raised to that, which understates the entropy of what is loosely bound.", "°C": [200, 300, 400], "forward": {"rev-vdW-DF2_zero_point_change_to_the_top_eV": -0.15, "rev-vdW-DF2_prefactor_over_the_top_at_300_°C_per_s": "1.8e+12", "log10_rate_constant_per_s": {"rev-vdW-DF2": [5.4, 6.7, 7.5], "r²SCAN+rVV10": [5.3, 6.5, 7.4], "optB88-vdW": [4.5, 5.9, 6.9], "RPBE": [3.8, 5.3, 6.4], "range": [1.6, 1.4, 1.1], "range_without_RPBE": [0.9, 0.8, 0.6]}}, "backward": {"rev-vdW-DF2_zero_point_change_to_the_top_eV": -0.02, "rev-vdW-DF2_prefactor_over_the_top_at_300_°C_per_s": "3.7e+13", "log10_rate_constant_per_s": {"rev-vdW-DF2": [8.2, 9.2, 9.9], "r²SCAN+rVV10": [7.6, 8.7, 9.5], "optB88-vdW": [8.2, 9.2, 9.9], "RPBE": [9.6, 10.4, 10.9], "range": [2.0, 1.7, 1.4], "range_without_RPBE": [0.6, 0.5, 0.4]}}, "from_the_gas": {"about": "Of an ideal gas that is trapped at every collision, and then either leaves or takes this step, on 15 sites a nm².", "collisions_per_site_and_s_at_10_Pa": [15000.0, 13000.0, 12000.0], "log10_chance_per_collision": {"rev-vdW-DF2": [-5.7, -5.0, -4.5], "r²SCAN+rVV10": [-4.6, -4.1, -3.7], "optB88-vdW": [-6.4, -5.5, -4.9], "RPBE": [-12.2, -10.4, -9.0], "range": [7.6, 6.3, 5.3], "range_without_RPBE": [1.8, 1.4, 1.2]}}}, "in_rev-vdW-DF2": {"apart": {"C2H6*": "H to 1 Ni", "C2H5*": "C to 1 Ni and 1 Si; H to 1 Ni", "H*": "H to 2 Ni"}, "along_the_path": {"before": {"eV_against_the_top_on_the_structures_mesh": -0.78, "parting_C1–H2_Å": 1.13, "bonded": "H to 1 Ni"}, "top": {"eV_against_the_top_on_the_structures_mesh": 0.0, "parting_C1–H2_Å": 1.7, "bonded": "C to 1 Ni; H to 1 Ni"}, "after": {"eV_against_the_top_on_the_structures_mesh": -0.25, "parting_C1–H2_Å": 2.62, "bonded": "C to 1 Ni; H to 2 Ni"}}, "at_the_top": {"bonds_to_the_slab_Å": {"C1–Ni(s)": [2.05], "H2–Ni(s)": [1.53]}, "own_bonds_Å": {"C1–H3": 1.1, "C1–H4": 1.1, "C1–C5": 1.52, "C5–H6": 1.1, "C5–H7": 1.1, "C5–H8": 1.1}, "bader_charge_e": -0.14, "bader_charges_e": {"C1": -0.14, "H2": -0.06, "H3": 0.03, "H4": 0.01, "C5": 0.03, "H6": 0.0, "H7": -0.01, "H8": 0.0}, "work_function_eV": {"clean": 4.95, "with_it": 4.61}, "d_band_centre_of_the_bonded_atoms_when_clean_eV": -1.33, "largest_move_of_a_slab_atom_Å": 0.19, "wavenumbers_cm-1": "791i 31 53 128 198 229 376 478 673 862 951 1014 1130 1209 1346 1411 1424 1430 1722 2892 2933 2964 2994 3014", "structure_Å": "C1 0.00 0.00 2.17; H2 0.81 0.87 0.95; H3 0.03 -1.09 2.28; H4 0.86 0.41 2.71; C5 -1.30 0.63 2.63; H6 -2.18 0.11 2.23; H7 -1.37 1.69 2.33; H8 -1.36 0.61 3.74; Ni(s) 0.00 -0.12 0.12"}}, "notes": ["No barrier was sought between the gas and its adsorbed state."], "run_times": ["a search for a fragment's poses with the learned potential PET-MAD (80 atoms): 222 s on 16 vCPUs (AMD EPYC).", "a search for a step's saddles with the learned potential PET-MAD (80 atoms): 1,065 s on 16 vCPUs (AMD EPYC).", "rev-vdW-DF2 search for a saddle and its ends in our DFT code, with the learned potential PET-MAD choosing the steps, 2 runs (80 atoms): 334 to 659 s each on 16 vCPUs (AMD EPYC).", "rev-vdW-DF2 relaxation of a slab in our DFT code (72 atoms): 23 s on 16 vCPUs (AMD EPYC).", "rev-vdW-DF2 single point on a slab in our DFT code, with a search for lower electronic states, 3 runs (72 to 80 atoms): 21 to 200 s each on 16 vCPUs (AMD EPYC).", "r²SCAN+rVV10 single point on a slab in our DFT code, with a search for lower electronic states, 2 runs (72 to 80 atoms): 89 to 119 s each on 16 vCPUs (AMD EPYC).", "optB88-vdW single point on a slab in our DFT code, with a search for lower electronic states, 2 runs (72 to 80 atoms): 32 to 44 s each on 16 vCPUs (AMD EPYC).", "RPBE single point on a slab in our DFT code, with a search for lower electronic states, 2 runs (72 to 80 atoms): 26 to 139 s each on 16 vCPUs (AMD EPYC, Intel Xeon).", "searches for saddles and their ends with a learned potential, and not DFT (80 atoms): 27 s on one shared H100.", "rev-vdW-DF2 force constants of an adsorbate by finite differences in our DFT code, 2 runs (80 atoms): 265 to 267 s each on 16 vCPUs (AMD EPYC)."]}